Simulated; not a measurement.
{"formula": "Ac", "space_group": "Fm-3m", "property": "orbital make-up of the electronic states", "method": {"name": "r²SCAN, with Löwdin's projections of the states", "program": "our DFT code", "known_error": "In our tests on 61 crystals, our DFT code and VASP agreed within 0.05 eV on a centre and 1 point on a share nine times in ten, but another choice of orbitals often changes a share by 10 to 60% of itself, and typically moves a centre by 0.1 eV, or by 0.3 for an early metal's d and 0.7 for a metal's p."}, "notes": ["Our DFT code projects the states on free atoms' orbitals, made orthogonal by Löwdin's method, and our own script averages over energy, so counts and shares are approximate.", "A shell's centre is the mean energy of the middle 80% of its filled states, over all its element's atoms, and its marks are the means around their 10% and 90% points. Its count includes its share of the bonds, so a formally empty shell has one too.", "Energies are from the Fermi level, and states are counted down to −12 eV, or −17 for Ac 6d. A shell may have gaps between its marks, so its centre is a mean and needn't be a level. Weight in a distant band can pull a mark far out, and the centre too.", "Densities of states are of both spins, and are converged to about 5%, except beside narrow peaks and in dips. Those at the Fermi level are averaged over about 0.1 eV, so beside a steep edge they take in its tail.", "The rest of the states lies in shells that aren't named, such as most elements' outer s, or in no orbital, as between the atoms. Most metals' empty p shells aren't projected on, so their neighbours' counts and shares take in part of that weight.", "The d shell of Ac is wide enough to take in part of the neighbours' states, so its weight in the filled states and at the Fermi level can be too high.", "The f shell of Ac is empty in the free atom, so its count is mixed in from other states, and its weight in the filled states and at the Fermi level depends much on the projection.", "The values leave out spin–orbit coupling.", "The remaining notes are on the crystal's structure and ground state.", "A real form can lie above another if it is made at high pressure or temperature. DFT can also misrank two forms, as r²SCAN puts rutile above anatase, and hcp Co above bcc."], "caution": "The crystal's structure or ground state is in some doubt; see the notes after the results.", "structure": {"cell": {"a": 5.698}, "sites": [["Ac", "4a", 0, 0, 0]], "relaxed_in": "r²SCAN", "starting_structure": "a calculated one from the Materials Project"}, "values": {"filled_shells": {"Ac 6d": {"electrons_per_atom": 2.3, "centre_eV": -0.99, "lower_mark_eV": -4.9, "upper_mark_eV": -0.1}, "Ac 5f": {"electrons_per_atom": 0.1, "centre_eV": -0.74, "lower_mark_eV": -1.7, "upper_mark_eV": -0.1}}, "states_at_the_fermi_level_per_eV_per_atom": 1.91, "mean_states_per_eV_per_atom_in_ranges_from_the_fermi_level": {"−1.5 to 0 eV": 1.33, "−0.3 to 0 eV": 1.9, "0 to 0.3 eV": 1.46, "0 to 1.5 eV": 1.61}, "shares_at_the_fermi_level_percent": {"Ac 6d": 84, "Ac 5f": 9, "the rest": 7}, "states_at_the_fermi_level_per_eV_per_atom_of_its_element": {"Ac 6d": 1.6, "Ac 5f": 0.18}}, "ground_state": {"method": "r²SCAN", "program": "our DFT code", "energy_above_hull_meV_per_atom": 18, "magnetic_order": "none"}, "notes_on_the_results": {"notes": ["Within 1.5 eV of the Fermi level the density of states, per eV and atom and averaged over about 0.1 eV, is highest (2.17) at −0.10 eV. Within 1.5 eV of the Fermi level it is lowest (0.75) at −0.45 eV.", "The remaining notes are on the crystal's structure and ground state.", "The crystal lies 18 meV per atom above another structure of this formula, one from the Materials Project in space group P6_3/mmc."]}, "run_times": {"this_property": ["Our DFT code, r²SCAN single point with density of states (1 atom, 11×11×11 k-mesh, 20×20×20 k-mesh for the density of states): 7 s on 4 vCPUs (AMD EPYC)."]}}